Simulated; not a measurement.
{"formula": "WB", "space_group": "I4_1/amd", "property": "electric field gradients and quadrupole couplings", "method": {"name": "r²SCAN", "program": "dft", "known_error": "In our tests on 74 crystals, 83 quadrupole couplings of various elements lay typically 10% from the measured ones, and within 25% four times in five, though small ones can be far off."}, "notes": ["The gradients are for atoms at rest. Vzz is the tensor's principal value of largest size. A coupling is the size of eQVzz/h, for the isotope's tabulated quadrupole moment Q (Stone, IAEA, INDC(NDS)-0833, 2021).", "Spin–orbit coupling is left out, which can move the gradients at and beside W. In our tests it moved some heavy elements' by next to nothing, and Bi's in Bi₂Se₃ by over half.", "We haven't compared a gradient at W with measurement, so the known error doesn't cover it."], "caution": "Some of these results are doubtful; see the notes after them.", "structure": {"origin_choice": 2, "cell": {"a": 3.129, "c": 16.891}, "sites": [["W", "8e", 0, 0.25, 0.0719], ["B", "8e", 0, 0.25, 0.2188]], "relaxed_in": "r²SCAN", "starting_structure": "a measured one from the Crystallography Open Database"}, "values": {"sites": {"W": {"Vzz_1e21_V_per_m2": -4.22, "asymmetry": 0.47}, "B": {"Vzz_1e21_V_per_m2": -0.36, "asymmetry": 0.05, "Vzz_axis": "at right angles to c", "isotope": "11B", "quadrupole_coupling_size_MHz": 0.354, "highest_NQR_line_MHz": 0.177}}}, "ground_state": {"method": "r²SCAN", "program": "dft", "energy_above_hull_meV_per_atom": 0, "magnetic_order": "none"}, "notes_on_the_results": {"notes": ["By Löwdin's projections, B's p orbital along the axis of Vzz holds 0.94 electrons, and the two across it 0.87 each on average. These counts move charge from anions to cations, so they compare only between sites with like neighbours, and to about 0.03 electron. So small an imbalance says little about the gradient.", "At W, a coarser mesh of k-points may change the gradient by up to a quarter, or by 0.04 × 10²¹ V/m² where it is small."]}, "run_times": {"this_property": ["r²SCAN single point with electric field gradients (8 atoms, 5,400 k-points): 6 s on 16 vCPUs (AMD EPYC).", "r²SCAN single point with electric field gradients (8 atoms, 2,304 k-points): 15 s on 4 vCPUs (Intel Xeon).", "r²SCAN single point (8 atoms, 1,024 k-points): 13 s on 4 vCPUs (Intel Xeon).", "Together these used 3.5 vCPU-minutes."]}}